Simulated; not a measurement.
{"formula": "Mn3Cr3Nb2O16", "space_group": "P1", "property": "electric field gradients and quadrupole couplings", "method": {"name": "r²SCAN+U (U = 1.7 eV on Mn and 1 eV on Cr)", "program": "dft", "known_error": "In our tests on 74 crystals, none a known magnet or with a U, 83 quadrupole couplings lay typically 10% from the measured ones, but small ones can be far off, and in four salts with nearly degenerate d orbitals Fe's Mössbauer splittings were mostly 1.6 to 3 times too large."}, "notes": ["The gradients are for atoms at rest. Vzz is the tensor's principal value of largest size. A coupling is the size of eQVzz/h, for the isotope's tabulated quadrupole moment Q (Stone, IAEA, INDC(NDS)-0833, 2021). A site's number counts its element's sites in the structure's order.", "The gradients are those of the magnetic state, whose order, uneven filling of the orbitals or slight distortion can give a site a gradient or an asymmetry that the structure's symmetry forbids. Where it makes a site's atoms differ, the largest is given. An NQR line leaves out the hyperfine field of that order, which would split it.", "The remaining notes are on the crystal's structure and ground state.", "In our tests on oxides, the gap in r²SCAN with a U missed measured ones by 0.5 eV on average, and was about as often too wide as too narrow.", "r²SCAN+U can choose the wrong magnetic order, or give one to a crystal that really has none."], "caution": "Some of these results are doubtful; see the notes after them.", "values": {"sites": {"Mn1": {"Vzz_1e21_V_per_m2": -3.36, "asymmetry": 0.49, "isotope": "55Mn", "quadrupole_coupling_size_MHz": 26.8, "highest_NQR_line_MHz": 7.7}, "Mn2": {"Vzz_1e21_V_per_m2": -3.42, "asymmetry": 0.52, "isotope": "55Mn", "quadrupole_coupling_size_MHz": 27.3, "highest_NQR_line_MHz": 7.81}, "Mn3": {"Vzz_1e21_V_per_m2": -2.21, "asymmetry": 0.49, "isotope": "55Mn", "quadrupole_coupling_size_MHz": 17.6, "highest_NQR_line_MHz": 5.07}, "Cr1": {"Vzz_1e21_V_per_m2": -2.59, "asymmetry": 0.2, "isotope": "53Cr", "quadrupole_coupling_size_MHz": 9.4, "highest_NQR_line_MHz": 4.73}, "Cr2": {"Vzz_1e21_V_per_m2": -1.65, "asymmetry": 0.9, "isotope": "53Cr", "quadrupole_coupling_size_MHz": 6.0, "highest_NQR_line_MHz": 3.38}, "Cr3": {"Vzz_1e21_V_per_m2": 4.85, "asymmetry": 0.91, "isotope": "53Cr", "quadrupole_coupling_size_MHz": 17.6, "highest_NQR_line_MHz": 9.94}, "Nb1": {"Vzz_1e21_V_per_m2": -4.26, "asymmetry": 0.33, "Vzz_axis": "at 68° to its shortest bond (to O)", "isotope": "93Nb", "quadrupole_coupling_size_MHz": 33.0, "highest_NQR_line_MHz": 5.45}, "Nb2": {"Vzz_1e21_V_per_m2": -4.98, "asymmetry": 0.43, "Vzz_axis": "at 61° to its shortest bond (to O)", "isotope": "93Nb", "quadrupole_coupling_size_MHz": 38.5, "highest_NQR_line_MHz": 6.32}, "O1": {"Vzz_1e21_V_per_m2": -5.68, "asymmetry": 0.56, "isotope": "17O", "quadrupole_coupling_size_MHz": 3.52, "highest_NQR_line_MHz": 1.0}, "O2": {"Vzz_1e21_V_per_m2": -4.72, "asymmetry": 0.46, "isotope": "17O", "quadrupole_coupling_size_MHz": 2.92, "highest_NQR_line_MHz": 0.844}, "O3": {"Vzz_1e21_V_per_m2": -5.92, "asymmetry": 0.13, "isotope": "17O", "quadrupole_coupling_size_MHz": 3.67, "highest_NQR_line_MHz": 1.1}, "O4": {"Vzz_1e21_V_per_m2": 6.62, "asymmetry": 0.68, "isotope": "17O", "quadrupole_coupling_size_MHz": 4.1, "highest_NQR_line_MHz": 1.14}, "O5": {"Vzz_1e21_V_per_m2": 6.42, "asymmetry": 0.67, "isotope": "17O", "quadrupole_coupling_size_MHz": 3.97, "highest_NQR_line_MHz": 1.11}, "O6": {"Vzz_1e21_V_per_m2": 6.08, "asymmetry": 0.71, "isotope": "17O", "quadrupole_coupling_size_MHz": 3.76, "highest_NQR_line_MHz": 1.04}, "O7": {"Vzz_1e21_V_per_m2": 5.92, "asymmetry": 0.92, "isotope": "17O", "quadrupole_coupling_size_MHz": 3.66, "highest_NQR_line_MHz": 0.981}, "O8": {"Vzz_1e21_V_per_m2": -4.33, "asymmetry": 0.89, "isotope": "17O", "quadrupole_coupling_size_MHz": 2.68, "highest_NQR_line_MHz": 0.721}, "O9": {"Vzz_1e21_V_per_m2": -3.85, "asymmetry": 0.13, "isotope": "17O", "quadrupole_coupling_size_MHz": 2.38, "highest_NQR_line_MHz": 0.712}, "O10": {"Vzz_1e21_V_per_m2": -4.94, "asymmetry": 0.43, "isotope": "17O", "quadrupole_coupling_size_MHz": 3.06, "highest_NQR_line_MHz": 0.887}, "O11": {"Vzz_1e21_V_per_m2": -5.56, "asymmetry": 0.47, "isotope": "17O", "quadrupole_coupling_size_MHz": 3.44, "highest_NQR_line_MHz": 0.992}, "O12": {"Vzz_1e21_V_per_m2": -4.36, "asymmetry": 0.2, "isotope": "17O", "quadrupole_coupling_size_MHz": 2.7, "highest_NQR_line_MHz": 0.804}, "O13": {"Vzz_1e21_V_per_m2": -1.73, "asymmetry": 0.99, "isotope": "17O", "quadrupole_coupling_size_MHz": 1.07, "highest_NQR_line_MHz": 0.283}, "O14": {"Vzz_1e21_V_per_m2": -5.57, "asymmetry": 0.62, "isotope": "17O", "quadrupole_coupling_size_MHz": 3.45, "highest_NQR_line_MHz": 0.971}, "O15": {"Vzz_1e21_V_per_m2": -7.56, "asymmetry": 0.54, "isotope": "17O", "quadrupole_coupling_size_MHz": 4.68, "highest_NQR_line_MHz": 1.34}, "O16": {"Vzz_1e21_V_per_m2": -5.85, "asymmetry": 0.4, "isotope": "17O", "quadrupole_coupling_size_MHz": 3.62, "highest_NQR_line_MHz": 1.05}}}, "structure": {"cell": {"a": 5.791, "b": 5.774, "c": 9.173, "alpha": 89.83, "beta": 90.99, "gamma": 119.5}, "sites": [["Mn", "1a", 0, 0, 0], ["Mn", "1a", 0.0011, 0.4933, 0.9998], ["Mn", "1a", 0.1837, 0.8312, 0.4951], ["Cr", "1a", 0.4953, 0.4942, 0.9982], ["Cr", "1a", 0.676, 0.3255, 0.4956], ["Cr", "1a", 0.6833, 0.8435, 0.5092], ["Nb", "1a", 0.182, 0.3342, 0.2823], ["Nb", "1a", 0.4927, 0.9958, 0.7838], ["O", "1a", 0.0112, 0.4986, 0.3837], ["O", "1a", 0.1524, 0.3219, 0.8935], ["O", "1a", 0.1624, 0.8272, 0.8857], ["O", "1a", 0.303, 0.6197, 0.119], ["O", "1a", 0.304, 0.1741, 0.1194], ["O", "1a", 0.3566, 0.1348, 0.6156], ["O", "1a", 0.3592, 0.7032, 0.6197], ["O", "1a", 0.5039, 0.9817, 0.3926], ["O", "1a", 0.5085, 0.5012, 0.382], ["O", "1a", 0.6691, 0.3292, 0.8821], ["O", "1a", 0.6679, 0.8335, 0.8842], ["O", "1a", 0.7968, 0.1345, 0.6252], ["O", "1a", 0.8492, 0.6714, 0.5889], ["O", "1a", 0.8427, 0.6673, 0.0962], ["O", "1a", 0.8725, 0.183, 0.1153], ["O", "1a", 1.0132, 0.0032, 0.3867]], "relaxed_in": "r²SCAN+U (U = 1.7 eV on Mn and 1 eV on Cr)", "starting_structure": "a calculated one from the Materials Project"}, "ground_state": {"method": "r²SCAN+U", "program": "dft", "energy_above_hull_meV_per_atom": 82, "magnetic_order": "ferromagnetic"}, "notes_on_the_results": {"notes": ["By Löwdin's projections, Nb1's d orbitals hold 2.98 electrons, and dxy + dx²−y² − (dxz + dyz)/2 − dz² is −0.10, with z along the axis of Vzz; Nb2's d orbitals hold 2.98 electrons, and dxy + dx²−y² − (dxz + dyz)/2 − dz² is −0.08, with z along the axis of Vzz. These counts move charge from anions to cations, so they compare only between sites with like neighbours, and to about 0.03 electron. A positive imbalance makes Vzz more positive, but uneven p orbitals, which aren't counted, often outweigh it.", "Where the asymmetry is near 1, Vzz's sign and axis say little.", "The remaining notes are on the crystal's structure and ground state.", "The electrons with a U may settle in several states, and this is the lowest that a search found in this cell."]}, "run_times": {"this_property": ["r²SCAN+U single point with electric field gradients (24 atoms, 168 k-points, spin-polarised): 2.8 min on 16 vCPUs (AMD EPYC).", "r²SCAN+U single point (24 atoms, 168 k-points, spin-polarised): 3.6 min on 16 vCPUs (AMD EPYC).", "Together these used 1.7 vCPU-hours."]}}